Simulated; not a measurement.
{"formula": "IrSb3", "space_group": "Im-3", "property": "a calculation that gave no result", "of": "an insulator's quasiparticle gap, as photoemission measures it", "method": {"name": "G₀W₀, starting from the crystal as relaxed in r²SCAN", "program": "dft", "settings": {"start": "PBE"}, "in_general": "One step of many-body perturbation theory corrects a starting functional's band edges for screened exchange and correlation. Excitons, phonons and spin–orbit coupling, which usually lower absorption edges, are left out. Started from r²SCAN it averaged 0.1 eV above 24 simple solids' measured gaps, and started from HSE06 0.3, scattering by 0.2. From r²SCAN, shallow filled d levels left gaps too narrow, by 1.4 eV in CuCl and 0.5 in ZnO, probably partly because our basis is incomplete. The DFT code calculates the quasiparticle levels. Our own scripts extrapolate them in plane waves and k-points, interpolate the corrections onto the crystal's denser bands, and for heavy atoms may estimate spin–orbit coupling from its effect in r²SCAN."}, "notes": ["Its times may leave out other runs that it had begun."], "structure": {"cell": {"a": 9.327}, "sites": [["Ir", "8c", 0.25, 0.25, 0.25], ["Sb", "24g", 0, 0.1534, 0.3397]], "relaxed_in": "r²SCAN", "starting_structure": "a measured one from the Crystallography Open Database"}, "notes_on_the_results": {"notes": ["The basis couldn't be extrapolated, since the starting functional has too narrow a gap, or doesn't converge, on the coarser k-meshes to which we limit that step. It counts as no value, but on 32 k-points and with nothing extrapolated, the start's gap was 0.14 eV, and G₀W₀'s was 0.73."]}, "run_times": {"this_calculation": ["G₀W₀@PBE quasiparticle energies with their ground state, 2 runs (16 atoms, 1,045 bands, 100 eV screening cutoff): 3.1 min (16 k-points) and 5.7 min (32 k-points) on 16 vCPUs (AMD EPYC).", "PBE ground state for G₀W₀, with its SCF unconverged (16 atoms, 1 k-point): 8 s on 4 vCPUs (AMD EPYC).", "PBE ground state for G₀W₀, unfinished (16 atoms, 1 k-point): 22 s on 4 vCPUs (AMD EPYC).", "Together these used 2.4 vCPU-hours."]}}